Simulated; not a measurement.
{"material": "amorphous SiO₂/largely crystalline HfO₂ with an oxide layer of 75% Sr and 25% Tc", "family": "dipole layers between amorphous silica and largely crystalline hafnia", "design": {"dopant": "Tc", "codopant": "Sr", "share": 75}, "added_cations_1e14_per_cm2": {"Sr": 5.44, "Tc": 1.81}, "method": "Learned potentials made this structure. NEP89 quenched the two films, and PET-MAD relaxed them, and then, with every mass set to 25 u, melted the middle of the stack at 5000 K, held it at 3200 K for 4.5 ps, cooled it to 1400 K in 9 ps and then to 100 K, and relaxed it. r²SCAN at 500 eV (PAW, Γ point, dipole correction) then relaxed it for up to 12 steps, towards 0.12 eV/Å. Atoms tagged 0 stayed where the potentials put them, and those tagged 2 moved as one body. The undoped stacks' and crystalline oxides' values were calculated beforehand in the DFT code, with the same PAW files. A threshold shift is the vacuum step of a blank, which is the same stack with a layer of HfO₂, less this stack's. In trials with Tc alone, no chain of bonds joined the silica to the hafnia in 8 of 11 cells. The shift of such a cell is that of two separate faces with the oxide between them, and not of a bonded gate stack.", "check_against_measurements": "This method missed its check: for six elements, differences between mean shifts were 0.32 V off, where 0.25 was allowed and predicting no change gives 0.44. That supports a large change's direction, and not its size. The other quantities are unchecked. Measured with Sr alone, in other stacks: the most negative of five caps of unknown dose (Kirsch et al., Applied Physics Letters, 2008), whose shifts were 0.25 to 0.6 V in size (Sivasubramani et al., VLSI Symposium 2007). No measured shift was compared for Tc.", "limits": "There is no silicon channel, gate metal or fixed charge, and the layer was put at the interface by hand. The potentials have no explicit long-range electrostatics. PET-MAD's energies favour large dipoles more than r²SCAN's do, so it probably exaggerates differences between layers. The slab's free faces can set its gap. The melt's height is fixed by an assumed volume for each oxide, which the added thickness mostly repeats.", "note": "This is one small glass. Its step scatters from glass to glass by 0.6 to 1.2 V, depending on the layer, so only the mean of many is a prediction. A state's shares are as the DFT code divides it among the atoms, and another division would give other shares.", "zero_of_the_shifts": "The blank only adds HfO₂ to HfO₂, which should shift nothing, yet its vacuum step lies 0.26 ± 0.05 V from that of the stack with no layer, for an unknown cause. So the zero of these shifts is unsure by about that much, and those from the blank were mostly more negative than the measured ones.", "threshold_shift_of_all_cells_V": {"mean": -0.883, "standard_error": 0.09, "cells": 110, "mean_from_the_stack_with_no_layer": -0.602}, "r2SCAN": {"vacuum_step_hafnia_less_silica_eV": -0.775, "slab_gap_eV": 0.593, "highest_filled_state_shares": {"O": 0.95, "Si": 0.04, "Hf": 0.0, "Sr": 0.01, "Tc": 0.0}, "lowest_empty_state_shares": {"O": 0.47, "Si": 0.0, "Hf": 0.02, "Sr": 0.01, "Tc": 0.5}, "threshold_shift_V": -1.047, "largest_force_left_eV_per_angstrom": 0.087, "dopants": {"Sr": {"effective_coordination_number": 5.3, "oxygen_bond_angstrom": 2.528, "share_of_its_oxygens_on_Si": 0.43, "share_of_its_oxygens_on_Hf": 0.47}, "Tc": {"effective_coordination_number": 4.23, "oxygen_bond_angstrom": 1.742, "share_of_its_oxygens_on_Si": 0.11, "share_of_its_oxygens_on_Hf": 0.33}}, "Si_O_Si_bridges": 43, "oxygens_on_one_Si": 10, "O_O_bonds": 0}, "structure_from_the_learned_potentials": {"cell_angstrom": [10.5, 10.5, 30.0], "elements": "O O Si O O O O O O Si Si Si Si O O Si O Si O O O Si Si O O Si O O Si O O O O Si O Si Si O O Si O O O O O O O O Si O O O Si O O O O Si Si Si Si O Si Si O O O O O Si O O Hf O O Hf O Hf Hf O O O Hf Hf O O Hf O Hf O Hf O O O Hf O Hf O O O O O Hf O O O O O O O O O O O O O O O O Hf O O Hf Hf O O O Hf O O Hf Hf O O O Hf O O Hf Hf O Hf Hf Hf O O Sr Sr Sr O O Sr O Sr Tc O Sr O O Tc O O O O O", "tags": "110010010100100011101110111010101001111001101001011001010110000100111010212121212121211122222212111112212222111211112111111211222211222212212122111111111111111111111", "positions_angstrom": [[0.645, 2.711, 13.436], [4.279, 8.439, 9.95], [0.344, 5.976, 6.277], [9.718, 9.804, 5.466], [3.31, 4.723, 9.826], [4.152, 6.838, 7.964], [7.251, 0.693, 5.35], [5.818, 5.299, 10.256], [0.529, 8.757, 7.585], [8.04, 8.989, 10.549], [0.458, 9.596, 8.957], [3.5, 6.407, 6.537], [6.82, 8.41, 13.402], [6.832, 5.11, 6.827], [0.654, 3.058, 8.009], [5.507, 4.121, 6.696], [7.172, 10.165, 9.834], [1.106, 10.255, 15.404], [8.134, 5.449, 9.231], [6.113, 8.684, 7.97], [2.689, 1.98, 9.371], [4.826, 4.16, 9.695], [7.307, 5.93, 10.509], [4.323, 5.068, 6.08], [6.68, 9.504, 14.557], [3.209, 9.335, 10.743], [5.465, 7.895, 12.719], [5.189, 3.599, 8.204], [1.083, 2.065, 9.196], [5.562, 2.706, 5.824], [7.596, 7.129, 14.045], [8.28, 10.356, 7.553], [0.012, 3.81, 15.891], [6.818, 10.139, 8.237], [4.544, 0.043, 5.434], [1.305, 2.99, 12.0], [3.607, 1.814, 10.713], [7.938, 9.133, 12.217], [9.641, 9.156, 10.005], [5.759, 1.071, 5.987], [3.595, 9.379, 7.584], [3.671, 6.114, 12.012], [4.898, 2.785, 10.612], [9.48, 6.137, 7.207], [2.712, 2.189, 12.005], [8.721, 3.647, 7.558], [3.735, 7.748, 5.575], [1.713, 9.442, 10.051], [0.486, 8.895, 5.95], [0.469, 2.402, 10.688], [7.955, 5.472, 11.854], [1.92, 6.02, 6.755], [4.563, 8.34, 8.388], [1.572, 4.556, 11.84], [1.916, 9.595, 5.506], [7.362, 7.569, 10.285], [0.292, 7.362, 5.381], [2.512, 5.602, 10.964], [3.896, 7.428, 12.94], [8.717, 0.44, 6.082], [3.476, 9.358, 5.956], [0.119, 4.393, 5.799], [10.071, 3.192, 6.793], [10.245, 2.68, 14.799], [9.642, 1.796, 6.08], [0.574, 0.648, 8.581], [1.587, 6.764, 10.472], [3.968, 0.256, 10.857], [5.507, 1.933, 16.675], [8.234, 5.179, 7.694], [8.727, 2.537, 14.287], [5.866, 0.78, 7.583], [6.603, 5.952, 23.123], [1.777, 0.678, 18.762], [4.854, 7.066, 22.832], [6.938, 1.984, 18.284], [6.602, 4.579, 24.595], [4.879, 10.109, 20.471], [1.356, 3.288, 24.223], [8.875, 8.555, 15.833], [3.105, 4.579, 24.594], [6.592, 5.688, 21.037], [8.354, 8.539, 24.219], [3.53, 7.064, 19.255], [1.357, 9.794, 22.636], [4.77, 8.228, 20.216], [9.386, 4.8, 17.517], [3.129, 0.387, 21.042], [3.103, 5.952, 23.121], [3.104, 9.829, 24.595], [10.104, 0.706, 23.119], [10.104, 4.582, 24.596], [3.104, 2.138, 24.65], [6.604, 7.388, 24.648], [1.293, 10.189, 20.422], [1.356, 4.543, 22.639], [8.552, 3.377, 20.834], [10.414, 3.278, 20.899], [2.112, 8.712, 19.276], [5.237, 4.321, 15.21], [8.259, 5.619, 15.872], [8.352, 4.544, 22.64], [8.354, 3.288, 24.223], [0.433, 4.118, 18.517], [10.104, 2.14, 24.647], [3.103, 7.388, 24.646], [4.854, 1.817, 22.833], [10.104, 7.391, 24.647], [10.092, 0.517, 21.07], [6.615, 0.439, 21.005], [3.764, 8.03, 17.391], [8.352, 9.793, 22.635], [8.332, 4.655, 19.357], [10.111, 9.17, 19.442], [4.641, 1.937, 14.022], [4.616, 5.482, 18.75], [8.354, 7.068, 22.832], [7.536, 8.383, 20.021], [7.583, 0.057, 18.205], [8.379, 10.167, 20.152], [2.647, 0.164, 15.763], [8.477, 1.795, 19.652], [2.94, 9.912, 17.636], [6.604, 0.703, 23.123], [0.119, 6.554, 16.414], [2.96, 3.51, 20.204], [10.103, 9.832, 24.589], [1.355, 8.538, 24.219], [4.854, 9.79, 22.638], [1.356, 1.82, 22.832], [8.268, 6.57, 20.275], [4.735, 4.381, 20.396], [4.855, 4.541, 22.637], [6.605, 2.138, 24.649], [6.605, 9.829, 24.594], [4.855, 8.536, 24.221], [10.084, 6.044, 21.018], [8.354, 1.819, 22.831], [3.104, 0.703, 23.123], [0.378, 7.802, 18.165], [1.354, 7.068, 22.831], [1.331, 4.643, 20.308], [10.103, 5.954, 23.123], [4.855, 3.287, 24.221], [0.532, 9.616, 14.065], [10.168, 6.613, 13.823], [6.278, 8.858, 17.089], [0.541, 8.092, 12.058], [2.561, 5.795, 16.078], [8.219, 3.082, 17.291], [0.14, 1.172, 15.557], [7.335, 4.494, 13.777], [3.409, 7.172, 14.414], [8.722, 0.178, 14.102], [4.54, 2.771, 15.473], [3.08, 5.934, 20.98], [10.438, 1.846, 17.987], [6.014, 2.966, 19.763], [4.695, 10.479, 18.463], [9.208, 6.993, 15.181], [2.941, 3.117, 15.971], [3.009, 8.674, 12.214], [1.638, 6.307, 18.717], [0.885, 9.287, 16.777], [9.124, 6.776, 18.389]]}, "structure_after_r2SCAN": {"cell_angstrom": [10.5, 10.5, 30.0], "elements": "O O Si O O O O O O Si Si Si Si O O Si O Si O O O Si Si O O Si O O Si O O O O Si O Si Si O O Si O O O O O O O O Si O O O Si O O O O Si Si Si Si O Si Si O O O O O Si O O Hf O O Hf O Hf Hf O O O Hf Hf O O Hf O Hf O Hf O O O Hf O Hf O O O O O Hf O O O O O O O O O O O O O O O O Hf O O Hf Hf O O O Hf O O Hf Hf O O O Hf O O Hf Hf O Hf Hf Hf O O Sr Sr Sr O O Sr O Sr Tc O Sr O O Tc O O O O O", "tags": "110010010100100011101110111010101001111001101001011001010110000100111010212121212121211122222212111112212222111211112111111211222211222212212122111111111111111111111", "positions_angstrom": [[0.584, 2.849, 13.364], [4.292, 8.496, 9.945], [0.344, 5.976, 6.277], [9.718, 9.804, 5.466], [3.296, 4.754, 9.772], [4.152, 6.838, 7.964], [7.251, 0.693, 5.35], [5.796, 5.352, 10.2], [0.529, 8.757, 7.585], [8.034, 8.999, 10.531], [0.458, 9.596, 8.957], [3.5, 6.407, 6.537], [6.778, 8.478, 13.372], [6.832, 5.11, 6.827], [0.654, 3.058, 8.009], [5.507, 4.121, 6.696], [7.164, 10.184, 9.83], [1.116, 10.431, 15.238], [8.143, 5.429, 9.238], [6.113, 8.684, 7.97], [2.687, 1.993, 9.366], [4.812, 4.193, 9.676], [7.287, 5.959, 10.478], [4.323, 5.068, 6.08], [6.642, 9.606, 14.49], [3.214, 9.394, 10.724], [5.434, 7.953, 12.675], [5.189, 3.599, 8.204], [1.083, 2.064, 9.184], [5.562, 2.706, 5.824], [7.506, 7.203, 14.063], [8.28, 10.356, 7.553], [-0.079, 3.921, 15.82], [6.818, 10.139, 8.237], [4.544, 0.043, 5.434], [1.273, 3.082, 11.941], [3.592, 1.87, 10.72], [7.917, 9.132, 12.189], [9.64, 9.175, 9.992], [5.759, 1.071, 5.987], [3.595, 9.379, 7.584], [3.647, 6.172, 11.939], [4.882, 2.839, 10.616], [9.48, 6.137, 7.207], [2.685, 2.287, 11.991], [8.721, 3.647, 7.558], [3.735, 7.748, 5.575], [1.722, 9.488, 10.036], [0.486, 8.895, 5.95], [0.456, 2.434, 10.654], [7.892, 5.532, 11.85], [1.92, 6.02, 6.755], [4.563, 8.34, 8.388], [1.528, 4.642, 11.738], [1.916, 9.595, 5.506], [7.37, 7.588, 10.221], [0.292, 7.362, 5.381], [2.495, 5.668, 10.875], [3.87, 7.477, 12.879], [8.717, 0.44, 6.082], [3.476, 9.358, 5.956], [0.119, 4.393, 5.799], [10.071, 3.192, 6.793], [10.178, 2.8, 14.711], [9.642, 1.796, 6.08], [0.574, 0.648, 8.581], [1.592, 6.837, 10.361], [3.958, 0.315, 10.889], [5.423, 2.314, 16.604], [8.234, 5.179, 7.694], [8.66, 2.645, 14.213], [5.866, 0.78, 7.583], [6.664, 6.299, 22.922], [1.838, 0.92, 18.552], [4.916, 7.412, 22.631], [6.884, 2.159, 18.208], [6.663, 4.926, 24.394], [4.927, 10.424, 20.298], [1.417, 3.635, 24.022], [8.9, 8.723, 15.616], [3.166, 4.926, 24.393], [6.623, 6.034, 20.84], [8.416, 8.885, 24.018], [3.592, 7.355, 19.1], [1.418, 10.14, 22.435], [4.883, 8.558, 19.942], [9.352, 4.932, 17.449], [3.18, 0.698, 20.838], [3.164, 6.299, 22.919], [3.165, 10.176, 24.394], [10.165, 1.052, 22.918], [10.165, 4.928, 24.395], [3.166, 2.485, 24.448], [6.666, 7.735, 24.447], [1.368, 10.457, 20.242], [1.417, 4.89, 22.438], [8.529, 3.594, 20.706], [10.395, 3.615, 20.795], [2.168, 8.961, 19.094], [5.106, 4.685, 15.173], [8.266, 5.768, 15.82], [8.414, 4.89, 22.439], [8.416, 3.635, 24.021], [0.447, 4.315, 18.387], [10.166, 2.487, 24.446], [3.164, 7.735, 24.444], [4.916, 2.164, 22.631], [10.166, 7.738, 24.446], [10.182, 0.828, 20.853], [6.67, 0.747, 20.781], [3.859, 8.318, 17.235], [8.414, 10.14, 22.434], [8.367, 4.923, 19.257], [10.179, 9.445, 19.258], [4.805, 2.272, 13.886], [4.651, 5.762, 18.54], [8.415, 7.415, 22.63], [7.623, 8.645, 19.78], [7.646, 0.29, 18.046], [8.458, 10.432, 20.006], [2.653, 0.377, 15.57], [8.513, 2.038, 19.486], [3.029, 10.183, 17.442], [6.665, 1.049, 22.921], [0.175, 6.808, 16.168], [3.019, 3.827, 20.047], [10.165, 10.178, 24.387], [1.416, 8.885, 24.018], [4.915, 10.137, 22.437], [1.417, 2.167, 22.631], [8.344, 6.839, 20.108], [4.798, 4.695, 20.234], [4.916, 4.888, 22.436], [6.666, 2.485, 24.447], [6.666, 10.176, 24.393], [4.916, 8.883, 24.02], [10.202, 6.423, 20.801], [8.415, 2.166, 22.63], [3.165, 1.05, 22.922], [0.434, 8.05, 18.033], [1.415, 7.415, 22.629], [1.361, 4.916, 20.161], [10.164, 6.3, 22.922], [4.916, 3.634, 24.02], [0.539, 9.789, 13.904], [9.993, 6.754, 13.639], [6.397, 8.934, 17.19], [0.562, 8.164, 11.996], [2.75, 5.948, 16.144], [8.117, 3.293, 17.205], [0.101, 1.3, 15.443], [7.266, 4.586, 13.778], [3.353, 7.226, 14.338], [8.668, 0.29, 14.002], [4.504, 3.074, 15.335], [3.148, 6.267, 20.796], [10.426, 2.0, 17.847], [6.115, 3.274, 19.712], [4.764, 10.84, 18.281], [9.212, 7.104, 15.107], [2.858, 3.281, 15.74], [2.988, 8.724, 12.181], [1.708, 6.54, 18.504], [0.93, 9.464, 16.608], [9.188, 7.002, 18.183]]}, "run_times": ["melt and quench of 2 cells with the learned potential PET-MAD, 64 runs (165 atoms): 2,570 to 5,866 s each on 4 vCPUs (AMD EPYC, Intel Xeon).", "r²SCAN relaxation, 127 runs (165 atoms): 171 to 1,228 s each on 16 vCPUs (AMD EPYC, Intel Xeon).", "HSE06 single point, 4 runs (165 atoms): 699 to 2,235 s each on 16 vCPUs (AMD EPYC, Intel Xeon)."]}